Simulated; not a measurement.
{"formula": "GaAlSeS", "space_group": "P3m1", "property": "second-order optical susceptibility", "method": {"name": "r²SCAN perturbation theory to third order, for the electrons at low frequency with the ions held, on the structure from r²SCAN+rVV10", "program": "The DFT code, with our own scripts for the figures over directions", "known_error": "In our tests on 17 crystals with gaps over 1.5 eV in r²SCAN, a main entry was typically 15% from the one measured with infrared light and at worst 3 times it, in NaNO₂, and small entries were far rougher."}, "notes": ["The response has local fields but no excitons, and keeps r²SCAN's own gap, which is about 2.1 eV on its k-mesh, though a mesh can miss the band edges.", "d is half of χ⁽²⁾, in Voigt's notation with x along a and z along c. Symmetry, and Kleinman's at low frequency, gives the entries that aren't listed, and all change sign in the inverted crystal.", "A powder's d is Kurtz and Perry's root mean square over orientations, which ignores phase matching. The largest d is a size, without its sign.", "Miller's ratio is the powder's d over the cube of the mean linear susceptibility.", "The remaining notes are on the crystal's structure and ground state.", "The gap in r²SCAN+rVV10 is typically 20 to 30% too narrow, by our tests."], "structure": {"cell": {"a": 3.673, "c": 7.95}, "sites": [["Ga", "1a", 0, 0, 0], ["Al", "1a", 0, 0, 0.312], ["Se", "1b", "1/3", "2/3", 0.848], ["S", "1c", "2/3", "1/3", 0.4346]], "relaxed_in": "r²SCAN+rVV10", "starting_structure": "a calculated one from the Alexandria database"}, "values": {"powder_d_pm_per_V": 8.65, "largest_d_with_pump_and_harmonic_polarised_alike_pm_per_V": 12.7, "light_polarised_for_that_d": "at θ = 72° from z and φ = 30° from x", "d_pm_per_V": {"d22": 10.0, "d33": 8.16, "d31": -5.1}, "refractive_indices_for_light_polarised": {"across c": 2.533, "along c": 2.2}, "miller_ratio_pm_per_V": 0.074}, "ground_state": {"method": "r²SCAN+rVV10", "program": "dft", "energy_above_hull_meV_per_atom": 67, "magnetic_order": "none"}, "run_times": {"this_property": ["r²SCAN DFPT Raman tensors and χ⁽²⁾ with their ground state (4 atoms, 108 k-points, 864-point k-mesh for the density and further k-points of its own for the field's response): 1.8 min on 16 vCPUs (Intel Xeon)."]}}